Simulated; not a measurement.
{"material": "amorphous Si₉₃H₇ at 2.303 g/cm³", "nominal_atomic_percent": {"H": 7.0, "Si": 93.0}, "how_its_cells_were_made": "Learned potentials (NEPs) cooled 6 melts of about 105 atoms (starting temperature 2000 to 2300 K) at 4.8 to 320 K/ps, at the stated density. Of several coolings of each, the amorphous one of lowest energy was annealed by the learned potential PET-MAD. The amorphous ones were 5 from NEP89 and 1 from the NEP fitted to PBEsol. VASP, in r²SCAN+rVV10 without spin, then relaxed each glass's atoms at 0 K. Springs hindered gas molecules from forming while it was hot. The density is an input. So fast a quench leaves far more dangling bonds than a real film has, and the composition may really crystallise or unmix.", "cell": "Number 3 of 6. One cell's values scatter about the glass's.", "atoms_in_the_cell": {"H": 8, "Si": 98}, "structure": {"method": "A learned potential's quench, last relaxed in r²SCAN+rVV10 by our DFT code.", "cubic_cell_side_angstrom": 12.579, "positions_angstrom": {"H": [[8.93, 5.32, 5.18], [4.18, 9.96, 11.78], [6.49, 10.93, 7.24], [0.62, 11.87, 3.56], [11.93, 8.33, 8.34], [8.23, 2.4, 11.62], [6.54, 4.99, 3.83], [8.07, 8.24, 0.75]], "Si": [[4.93, 11.61, 5.4], [7.18, 11.36, 4.72], [3.55, 5.34, 3.17], [0.11, 10.94, 9.98], [5.0, 5.8, 6.47], [6.52, 12.38, 2.74], [1.92, 0.53, 11.34], [4.57, 9.28, 5.2], [6.57, 2.36, 8.15], [11.03, 7.59, 12.11], [9.44, 12.49, 9.46], [0.77, 2.0, 5.96], [6.83, 4.68, 7.4], [6.54, 5.39, 11.1], [2.37, 8.68, 2.65], [12.07, 5.76, 6.8], [10.51, 10.41, 9.19], [2.07, 8.5, 7.4], [11.79, 6.9, 8.79], [2.01, 9.54, 9.52], [3.98, 12.57, 10.45], [9.95, 3.05, 7.31], [7.34, 11.93, 10.11], [12.23, 3.49, 7.38], [1.51, 6.58, 6.11], [11.33, 3.76, 2.92], [5.5, 5.99, 4.24], [8.7, 8.1, 6.13], [0.61, 11.37, 12.27], [0.5, 0.59, 2.81], [4.13, 5.68, 0.99], [5.98, 7.62, 10.99], [8.45, 4.06, 5.84], [4.59, 4.11, 10.66], [8.62, 1.14, 7.61], [10.55, 5.95, 3.37], [6.11, 8.23, 8.75], [8.83, 5.04, 10.63], [9.63, 8.72, 10.63], [11.63, 8.53, 1.56], [2.66, 1.36, 2.49], [9.88, 10.03, 6.91], [8.15, 12.35, 1.11], [8.0, 9.18, 4.14], [11.77, 0.04, 1.02], [2.95, 4.88, 6.83], [7.06, 10.99, 12.16], [8.63, 5.65, 1.86], [10.03, 11.84, 2.36], [5.97, 2.04, 3.27], [2.02, 8.25, 11.5], [10.0, 5.53, 12.57], [5.96, 1.22, 10.13], [10.86, 1.51, 10.3], [3.5, 12.05, 3.59], [6.55, 2.94, 1.2], [2.95, 2.86, 5.71], [8.11, 2.43, 4.2], [0.49, 0.74, 9.42], [9.06, 3.44, 2.35], [11.81, 4.1, 0.6], [3.03, 1.94, 0.25], [0.96, 10.25, 6.14], [2.48, 10.14, 4.39], [0.76, 4.51, 11.43], [5.94, 8.17, 3.59], [8.67, 1.93, 0.41], [3.91, 10.86, 8.95], [11.47, 9.36, 5.31], [1.67, 6.64, 3.68], [11.02, 1.95, 12.56], [4.58, 8.84, 1.85], [3.22, 3.57, 8.79], [7.76, 6.84, 7.84], [3.56, 12.33, 7.22], [10.27, 9.67, 3.2], [5.21, 2.25, 12.02], [3.8, 3.03, 3.6], [11.82, 1.9, 4.22], [7.73, 8.81, 11.98], [4.29, 1.96, 7.42], [9.52, 6.82, 9.32], [2.9, 4.22, 12.28], [9.31, 3.07, 9.53], [8.94, 12.04, 6.04], [4.14, 7.72, 12.42], [4.74, 11.29, 12.21], [12.47, 6.41, 2.1], [4.73, 11.17, 1.9], [4.41, 8.01, 7.16], [9.78, 0.7, 4.28], [0.94, 3.16, 9.39], [6.47, 5.21, 0.87], [10.7, 7.08, 5.42], [0.3, 6.75, 10.9], [6.23, 10.51, 8.65], [1.2, 12.53, 7.07], [1.1, 9.39, 0.8]]}}, "density": {"method": "It's an input.", "g_per_cm3": 2.3}, "pressure": {"method": "The static pressure at that density, in r²SCAN+rVV10 by our DFT code.", "known_error": "It was within 1.5 GPa of VASP's in 19 films. It depends on the quench, and isn't a prediction of a deposited film's stress.", "gpa": 2.0}, "thermal_conductivity": {"method": "Calculated by the harmonic theory of Allen and Feldman, in r²SCAN+rVV10 without spin, by our plane-wave PAW DFT code. That relaxed the cell's atoms again at its volume, to 0.003 eV/Å, and found its force constants by perturbation theory, at 500 eV and the k-point (¼, ¼, ¼). They were interpolated to 4×4×4 wavevectors. The long-ranged forces of the Born charges are left out in this cell, where the filled and empty levels at that k-point, which may be a defect's, lie within 0.5 eV, and the levels there are smeared by 0.05 eV. A mode's diffusivity sums its couplings to the others by the heat flux, and we gave that sum's delta function a Gaussian's standard deviation of 1.1 meV, which is four spacings of the lower half of the modes. The modes have Bose–Einstein statistics, and the structure is frozen at every temperature. Anharmonicity, the long free paths of sound waves, any electrons' heat and a film's interfaces are left out.", "known_error": "It failed its check, and can read far too low. For 17 films of silicon nitride, silicon and carbon at room temperature, it gave a median 0.7 of the measured value, and 0.4 to 1.0 for eight in ten. It told them apart no better than one constant does. Hydrogenated silicon came out at a third of the measured value, and a bulk diamond-like carbon at under a tenth. Three carbon films read 0.8 to 1.5 at room temperature, and 0.4 to 0.9 at 100 K.", "cautions": ["Some of these results are doubtful; see the notes after them."], "at_300_k_w_per_m_k": 0.718, "along_x_y_and_z_at_300_k_w_per_m_k": [0.711, 0.711, 0.732], "by_temperature_w_per_m_k": {"100 K": 0.436, "150 K": 0.569, "200 K": 0.645, "250 K": 0.69, "300 K": 0.718, "400 K": 0.749, "500 K": 0.765, "600 K": 0.773}, "notes_on_the_results": {"cautions": ["In this cell, halving or doubling the Gaussian changes the value at 300 K by 12%.", "In this cell, halving or doubling the Gaussian changes the value at 100 K by 18%."]}}, "run_times": ["r²SCAN+rVV10 relaxation, perturbation theory and Allen–Feldman sums in our DFT code (106 atoms): 1,437 s on 16 vCPUs (AMD EPYC)."]}